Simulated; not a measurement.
{"formula": "Mo2Rh9Zn", "space_group": "P4/mmm", "property": "Bader charges", "method": {"name": "r²SCAN, with Bader's analysis of the density", "program": "our DFT code", "known_error": "In our tests on over 100 crystals, our DFT code's and VASP's mean charges of an element differed by 0.01 e in the median, and by about 0.3 e at most, in perchlorates, where our DFT code's match a calculation with all the electrons."}, "notes": ["Sites are numbered by element in the order of the structure's list, and are given only where an element's atoms differ by 0.05 e or more.", "A Bader charge is not an oxidation state: in a salt it's usually smaller, and in an alloy it also counts how the atoms share the space.", "Our own script averages the atoms' charges, and gives any maximum of the density on a bond between two like atoms of a non-metal or metalloid to those atoms.", "Electrons between the atoms, as in an electride, count as an atom's unless the density has a maximum there."], "values": {"mean_charges_e": {"Mo": 1.07, "Rh": -0.29, "Zn": 0.49}, "charges_of_unlike_sites_e": {"Rh1": -0.23, "Rh2": -0.33, "Rh3": -0.32, "Rh4": -0.27}, "mean_basin_volumes_Å3": {"Mo": 12.3, "Rh": 14.6, "Zn": 10.8}}, "structure": {"cell": {"a": 3.824, "c": 11.438}, "sites": [["Mo", "2g", 0, 0, 0.3259], ["Rh", "1c", 0.5, 0.5, 0], ["Rh", "2e", 0, 0.5, 0.5], ["Rh", "2h", 0.5, 0.5, 0.3358], ["Rh", "4i", 0, 0.5, 0.1701], ["Zn", "1a", 0, 0, 0]], "relaxed_in": "r²SCAN", "starting_structure": "a calculated one from the Alexandria database"}, "ground_state": {"method": "r²SCAN", "program": "our DFT code", "energy_above_hull_meV_per_atom": 11, "magnetic_order": "none"}, "run_times": {"this_property": ["Our DFT code, r²SCAN single point with Bader charges (12 atoms, 486 k-points): 36 s on 4 vCPUs (Intel Xeon)."]}}